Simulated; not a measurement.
{"reaction": "Rh(Me-amd)3 → Rh(Me-amd)2 + Me-amd", "what": "Loss of Me-amd from tris(N,N'-dimethylacetamidinato)rhodium as a radical, in the gas", "ligands": {"Me-amd": "N,N'-dimethylacetamidinato"}, "about": "Each species is calculated as one uncharged molecule in vacuum, in its lowest form found, whatever its form in a real solid, liquid or vapour. Molecules are chosen to fill series, and some have never been made.", "series": ["Loss of Me-amd from M(Me-amd)3 as a radical, in the gas", "Loss of X from RhX3 as a radical, in the gas"], "method": {"program": "The DFT code, in Gaussian basis sets, with all electrons and scalar relativity (X2C).", "structures": "Shapes, conformers and spins were searched with the learned potential OrbMol-v2. The lowest few of each spin were then relaxed in PBE0-D3(BJ), which also gave the harmonic vibrations. That used x2c-TZVPPall on C and H, and the energies' basis on other atoms.", "energies": "Single points on those structures, each with a search for lower electronic states, in x2c-TZVPPall (quadruple zeta from K on) with added diffuse functions, and with no counterpoise correction. Open shells are unrestricted, and so is a singlet where that lowers it. Each species has the spin that is lowest in ωB97M-V, which is the main method. ωB97M(2) is a double hybrid. Its second-order term can fail badly for a partly filled d shell, above all in the first row.", "thermal_terms": "An ideal gas at 1 bar, of rigid rotors with PBE0-D3(BJ)'s unscaled harmonic vibrations. The entropy of modes under about 100 cm⁻¹ is damped by Grimme's formula. Only one conformer counts, so entropies and free energies of floppy molecules are rough. All the methods share these terms, and the spin–orbit shift.", "charges_and_bond_orders": "Intrinsic charges and spin populations come from the DFT code's own form of intrinsic atomic orbitals, and bond orders are Wiberg–Mayer indices in similar orbitals.", "spin_orbit_coupling": "Its shift is that of self-consistent two-component PBE0, in a triple-zeta basis with spin–orbit core potentials on heavy atoms. A light degenerate radical has its first-order lowering instead, and a free F, Cl or Br atom has its hydride's shift plus that lowering (an atom's from the DFT code's built-in PBE atom)."}, "check_against_measurements": "This reaction counts as unchecked, as the check had too few cases like it. On 30 measured transition metals' bond enthalpies (nearly all to F, Cl or methyl, and none of them to Zr or Hf), ωB97M-V is off by a mean of 18 kJ/mol (4.8%), and passes the marks that were set beforehand.", "check_of_the_search": "Of 139 random reactions that were searched again, with 2.5 times the effort and other random starts, 0 of 263 species and 2 of 32 saddles came out over 4 kJ/mol lower. The largest fall in a barrier was 41 kJ/mol (13%). The reaction enthalpies moved by a mean of 0.1 kJ/mol (0.04%). That leaves out 1 whose repeat hadn't ended.", "products_less_reactants": {"enthalpy_at_298_K_kJ_per_mol": {"ωB97M-V": 235.6, "PBE0-D3(BJ)": 232.5, "r²SCAN-D4": 232.4, "ωB97M(2)": 258.6}, "agreement": "The 4 values agree on its sign. They span 26 kJ/mol, or 11% of ωB97M-V's.", "its_parts_kJ_per_mol": {"ωB97M-V electronic energy": 249.5, "spin–orbit shift": -1.3, "PBE0-D3(BJ) zero-point energy": -12.9, "heating to 298 K": 0.3}, "PBE0-D3(BJ)_entropy_at_298_K_J_per_mol_K": 205, "ωB97M-V_Gibbs_energy_at_1_bar_kJ_per_mol": {"298 K": 174, "500 K": 131, "700 K": 87}, "D3(BJ)_dispersion's_part_of_PBE0's_value_kJ_per_mol": 36.6}, "the_broken_bond_in_PBE0-D3(BJ)": {"ligand": "Me-amd", "binds": "by 2 of its 2 possible donor atoms", "distances_Å": {"Rh–N": [2.051, 2.051]}, "sum_of_those_bonds'_orders": 0.88, "ligand's_intrinsic_charge_e": -0.34, "ligand's_Bader_charge_e": -0.41, "electronic_energy_to_part_the_unrelaxed_fragments_kJ_per_mol": 434, "their_relaxation_afterwards_kJ_per_mol": {"the rest": -137, "the ligand": -51}}, "ceilings_on_the_rate": {"method": "A rough ceiling, as no path was searched: the equilibrium constant, times the rate at which the two products would rejoin if every collision of hard spheres 5 Å across did so, and at most kT/h. A barrier to rejoining, a change of spin or the need to line up makes the real rate lower, perhaps by powers of ten. It's the forward rate alone, in the high-pressure limit, so a small molecule at a reactor's pressure can be far slower, and a surface far faster. The rates aren't checked against measurements, and an error of 10 kJ/mol changes one 8-fold at 300 °C. The methods share their entropies, whose error can be tenfold too, and isn't in the spread.", "200 °C": {"log10_of_the_rate_per_s": {"ωB97M-V": -5.4, "PBE0-D3(BJ)": -5.1, "r²SCAN-D4": -5.0, "ωB97M(2)": -7.9}, "spread_across_methods_in_powers_of_ten": 2.9, "in_ωB97M-V": {"set_by": "the products' parting", "ΔH_kJ_per_mol": 234, "log10_of_the_prefactor_of_exp(−ΔH/RT)_per_s": 20.4}}, "300 °C": {"log10_of_the_rate_per_s": {"ωB97M-V": -0.8, "PBE0-D3(BJ)": -0.5, "r²SCAN-D4": -0.5, "ωB97M(2)": -2.9}, "spread_across_methods_in_powers_of_ten": 2.4, "in_ωB97M-V": {"set_by": "the products' parting", "ΔH_kJ_per_mol": 233, "log10_of_the_prefactor_of_exp(−ΔH/RT)_per_s": 20.4}}, "400 °C": {"log10_of_the_rate_per_s": {"ωB97M-V": 2.4, "PBE0-D3(BJ)": 2.6, "r²SCAN-D4": 2.6, "ωB97M(2)": 0.6}, "spread_across_methods_in_powers_of_ten": 2.0, "in_ωB97M-V": {"set_by": "the products' parting", "ΔH_kJ_per_mol": 232, "log10_of_the_prefactor_of_exp(−ΔH/RT)_per_s": 20.4}}}, "species": [{"species": "Rh(Me-amd)3", "name": "tris(N,N'-dimethylacetamidinato)rhodium", "formula": "C12H27N6Rh", "spin": "singlet", "spins_tried": ["singlet", "triplet", "quintet"], "starts_relaxed": {"by the learned potential": 46, "by DFT, until clearly higher": 5}, "in_PBE0-D3(BJ)": {"bonds_to_the_centre": [{"ligand": "Me-amd", "count": 3, "binds": "by 2 of its 2 possible donor atoms", "distances_Å": {"Rh–N": [2.046, 2.053]}, "sum_of_those_bonds'_orders": 0.89, "ligand's_intrinsic_charge_e": -0.33}], "angles_degrees": {"N–Rh–N": [63, 90, 104, 105, 163, 164]}, "centre's_charge_e": {"intrinsic": 0.99, "Bader": 1.21}, "dipole_moment_D": 0.24, "highest_filled_level_eV": -4.59, "orbital_gap_eV": 4.32, "zero_point_energy_kJ_per_mol": 1033.8, "entropy_at_298_K_J_per_mol_K": 736, "strongest_harmonic_infrared_bands_[cm⁻¹,km/mol]": [[1431, 245], [1597, 267], [1637, 625], [2977, 386], [3046, 255]], "atoms_Å": "Rh 0.000 0.000 0.000; C -1.901 -1.780 1.933; N -1.341 -0.563 1.449; C -1.168 0.543 2.153; C -1.804 0.810 3.480; N -0.341 1.339 1.509; C 0.015 2.684 1.804; H -2.417 -2.300 1.123; H -1.134 -2.468 2.319; H -2.626 -1.613 2.737; H -1.331 0.204 4.256; H -1.714 1.856 3.765; H -2.863 0.549 3.456; H -0.434 3.047 2.734; H 1.101 2.784 1.900; H -0.298 3.357 0.998; C 2.345 0.986 -1.999; N 1.054 1.063 -1.402; C -0.035 1.558 -1.967; C -0.041 2.406 -3.198; N -1.089 1.164 -1.285; C -2.448 1.552 -1.442; H 2.509 0.028 -2.511; H 2.512 1.784 -2.730; H 3.117 1.073 -1.230; H 0.766 3.138 -3.163; H -0.983 2.939 -3.310; H 0.106 1.789 -4.087; H -3.081 0.682 -1.647; H -2.830 2.014 -0.524; H -2.592 2.266 -2.259; C 0.034 -2.235 -2.345; N 0.355 -1.720 -1.059; C 1.218 -2.188 -0.180; C 1.907 -3.514 -0.233; N 1.373 -1.303 0.789; C 1.984 -1.542 2.053; H 0.426 -1.592 -3.144; H -1.051 -2.280 -2.477; H 0.428 -3.243 -2.509; H 1.485 -4.192 0.513; H 2.970 -3.401 -0.014; H 1.806 -3.980 -1.210; H 1.249 -1.809 2.826; H 2.724 -2.349 2.011; H 2.496 -0.640 2.397"}}, {"species": "Rh(Me-amd)2", "name": "bis(N,N'-dimethylacetamidinato)rhodium", "formula": "C8H18N4Rh", "spin": "doublet", "⟨S²⟩_in_ωB97M-V": 0.753, "spins_tried": ["doublet", "quartet"], "starts_relaxed": {"by the learned potential": 38, "by DFT, until clearly higher": 2}, "in_PBE0-D3(BJ)": {"bonds_to_the_centre": [{"ligand": "Me-amd", "count": 2, "binds": "by 2 of its 2 possible donor atoms", "distances_Å": {"Rh–N": [2.018, 2.02]}, "sum_of_those_bonds'_orders": 1.03, "ligand's_intrinsic_charge_e": -0.3}], "angles_degrees": {"N–Rh–N": [64, 116, 180]}, "centre's_charge_e": {"intrinsic": 0.61, "Bader": 0.83}, "centre's_intrinsic_spin_population": 0.79, "dipole_moment_D": 0.03, "highest_filled_level_eV": -4.95, "orbital_gap_eV": 3.48, "zero_point_energy_kJ_per_mol": 686.8, "entropy_at_298_K_J_per_mol_K": 580, "strongest_harmonic_infrared_bands_[cm⁻¹,km/mol]": [[1259, 214], [1434, 183], [1584, 166], [1598, 499], [2991, 488]], "atoms_Å": "Rh 0.000 0.000 0.000; C 2.609 1.953 -0.203; N 1.861 0.735 -0.276; C 2.377 -0.455 -0.534; C 3.813 -0.758 -0.809; N 1.408 -1.355 -0.504; C 1.615 -2.758 -0.684; H 3.255 2.103 -1.076; H 3.236 2.009 0.696; H 1.916 2.793 -0.167; H 3.920 -1.259 -1.773; H 4.416 0.147 -0.818; H 4.212 -1.432 -0.047; H 0.660 -3.240 -0.894; H 2.033 -3.236 0.212; H 2.286 -2.978 -1.523; C -2.628 -1.934 0.169; N -1.859 -0.734 0.278; C -2.378 0.457 0.530; C -3.824 0.720 0.787; N -1.409 1.357 0.501; C -1.589 2.763 0.701; H -3.146 -2.013 -0.797; H -1.967 -2.797 0.255; H -3.384 -2.019 0.959; H -4.190 0.095 1.605; H -4.417 0.475 -0.098; H -4.001 1.763 1.040; H -2.074 3.251 -0.154; H -0.613 3.229 0.830; H -2.178 2.988 1.597"}}, {"species": "Me-amd", "name": "the neutral radical of the N,N'-dimethylacetamidinato ligand", "formula": "C4H9N2", "smiles": "C[N]C(C)=NC", "spin": "doublet", "⟨S²⟩_in_ωB97M-V": 0.786}], "run_times": ["search over shapes, conformers and spins, with the learned potential OrbMol-v2, 3 runs (15 to 46 atoms): 58 to 1,236 s each on 4 vCPUs (AMD EPYC).", "PBE0-D3(BJ) relaxations and vibrations, in the DFT code (46 atoms): 1,622 s on 32 vCPUs (AMD EPYC).", "single points in four functionals, with PBE0's charges and bond orders, in the DFT code (46 atoms): 361 s on 32 vCPUs (AMD EPYC).", "PBE0-D3(BJ) relaxations and vibrations, in the DFT code (31 atoms): 876 s on 16 vCPUs (AMD EPYC).", "single points in four functionals, with PBE0's charges and bond orders, in the DFT code (31 atoms): 610 s on 16 vCPUs (AMD EPYC).", "PBE0-D3(BJ) relaxations and vibrations, in the DFT code (15 atoms): 69 s on 4 vCPUs (AMD EPYC).", "single points in four functionals, with PBE0's charges and bond orders, in the DFT code (15 atoms): 68 s on 4 vCPUs (AMD EPYC).", "PBE0 single points without and with spin–orbit coupling, in the DFT code, 2 runs (31 to 46 atoms): 51 to 245 s each on 16 vCPUs (AMD EPYC).", "PBE0 single points without and with spin–orbit coupling, in the DFT code (15 atoms): 29 s on 4 vCPUs (AMD EPYC).", "PBE0-D3(BJ) single points of the two unrelaxed fragments, in the DFT code (31 atoms): 32 s on 16 vCPUs (AMD EPYC)."]}